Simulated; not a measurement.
{"formula": "Np3CmO8", "space_group": "P-1", "property": "electric field gradients and quadrupole couplings", "method": {"name": "r²SCAN+U (U = 1 eV on Np)", "program": "dft", "known_error": "In our tests on 74 crystals, none a known magnet or with a U, 83 quadrupole couplings lay typically 10% from the measured ones, but small ones can be far off, and in four salts with nearly degenerate d orbitals Fe's Mössbauer splittings were mostly 1.6 to 3 times too large."}, "notes": ["The gradients are for atoms at rest. Vzz is the tensor's principal value of largest size. A coupling is the size of eQVzz/h, for the isotope's tabulated quadrupole moment Q (Stone, IAEA, INDC(NDS)-0833, 2021). A site's number counts its element's sites in the structure's order.", "Spin–orbit coupling is left out, which can move the gradients at and beside Np and Cm. In our tests it moved some heavy elements' by next to nothing, and Bi's in Bi₂Se₃ by over half.", "The gradients are those of the magnetic state, whose order, uneven filling of the orbitals or slight distortion can give a site a gradient or an asymmetry that the structure's symmetry forbids. Where it makes a site's atoms differ, the largest is given. An NQR line leaves out the hyperfine field of that order, which would split it.", "The remaining notes are on the crystal's structure and ground state.", "Nearly all the compounds of Cm from which the hull is built are copies of like elements' compounds, so a missing competing phase is likelier than usual.", "The ground state's moments on neptunium are the spins alone, without the orbital moments that spin–orbit coupling brings. The real moments on neptunium, and their order, may be quite different, or they may vanish.", "The ground state's two gaps alone don't show whether spin–orbit coupling has inverted the bands.", "With spin–orbit coupling a gap in r²SCAN+U is usually too narrow, unless the bands are inverted, so it needn't be nearer the real one than the gap without.", "r²SCAN+U can choose the wrong magnetic order, or give one to a crystal that really has none.", "With a U, an order of the f orbitals can distort a crystal far more than it really does."], "caution": "Some of these results are doubtful; see the notes after them.", "structure": {"cell": {"a": 3.864, "b": 6.771, "c": 12.53, "alpha": 100.96, "beta": 90.44, "gamma": 90.95}, "sites": [["Np", "1a", 0, 0, 0], ["Np", "1e", 0.5, 0.5, 0], ["Np", "2i", 0.0011, 0.2486, 0.7497], ["Np", "2i", 0.4949, 0.7508, 0.7506], ["Cm", "1f", 0.5, 0, 0.5], ["Cm", "1g", 0, 0.5, 0.5], ["O", "2i", 0.002, 0.8033, 0.4291], ["O", "2i", 0.0077, 0.3074, 0.943], ["O", "2i", 0.0158, 0.0671, 0.1872], ["O", "2i", 0.0173, 0.5742, 0.7021], ["O", "2i", 0.4866, 0.8158, 0.9319], ["O", "2i", 0.4878, 0.5573, 0.1843], ["O", "2i", 0.4888, 0.0614, 0.7007], ["O", "2i", 0.4887, 0.3095, 0.4212]], "relaxed_in": "r²SCAN+U (U = 1 eV on Np)", "starting_structure": "a guess, made by putting other elements into another crystal's structure, with its cell estimated from like compounds, by learned potentials and a fit to DFT's volumes"}, "values": {"sites": {"Np1": {"Vzz_1e21_V_per_m2": null}, "Np2": {"Vzz_1e21_V_per_m2": null}, "Np3": {"Vzz_1e21_V_per_m2": null}, "Np4": {"Vzz_1e21_V_per_m2": null}, "Cm1": {"Vzz_1e21_V_per_m2": null}, "Cm2": {"Vzz_1e21_V_per_m2": null}, "O1": {"Vzz_1e21_V_per_m2": 0.54, "asymmetry": 0.93, "Vzz_axis": "towards a neighbouring Cm", "isotope": "17O", "quadrupole_coupling_size_MHz": 0.333, "highest_NQR_line_MHz": 0.089}, "O2": {"Vzz_1e21_V_per_m2": -0.48, "asymmetry": 0.85, "Vzz_axis": "at 44° to its shortest bond (to Np)", "isotope": "17O", "quadrupole_coupling_size_MHz": 0.297, "highest_NQR_line_MHz": 0.081}, "O3": {"Vzz_1e21_V_per_m2": 1.16, "asymmetry": 0.57, "Vzz_axis": "at 24° to its shortest bond (to Np)", "isotope": "17O", "quadrupole_coupling_size_MHz": 0.72, "highest_NQR_line_MHz": 0.205}, "O4": {"Vzz_1e21_V_per_m2": 1.66, "asymmetry": 0.85, "Vzz_axis": "towards a neighbouring Np", "isotope": "17O", "quadrupole_coupling_size_MHz": 1.03, "highest_NQR_line_MHz": 0.279}, "O5": {"Vzz_1e21_V_per_m2": 1.6, "asymmetry": 0.78, "Vzz_axis": "towards a neighbouring Np", "isotope": "17O", "quadrupole_coupling_size_MHz": 0.991, "highest_NQR_line_MHz": 0.272}, "O6": {"Vzz_1e21_V_per_m2": -0.84, "asymmetry": 0.54, "Vzz_axis": "at 82° to its shortest bond (to Np)", "isotope": "17O", "quadrupole_coupling_size_MHz": 0.518, "highest_NQR_line_MHz": 0.148}, "O7": {"Vzz_1e21_V_per_m2": 0.85, "asymmetry": 0.74, "Vzz_axis": "at 16° to its shortest bond (to Np)", "isotope": "17O", "quadrupole_coupling_size_MHz": 0.524, "highest_NQR_line_MHz": 0.145}, "O8": {"Vzz_1e21_V_per_m2": 1.93, "asymmetry": 0.74, "Vzz_axis": "towards a neighbouring Np", "isotope": "17O", "quadrupole_coupling_size_MHz": 1.19, "highest_NQR_line_MHz": 0.33}}}, "ground_state": {"method": "r²SCAN+U", "program": "dft", "energy_above_hull_meV_per_atom": 15, "magnetic_order": "ferromagnetic"}, "notes_on_the_results": {"notes": ["In 10²¹ V/m², Vzz comes out as −8.41 (asymmetry 0.93) at Np1, +20.3 (asymmetry 0.92) at Np2, −6.65 (asymmetry 0.70) at Np3, +14.4 (asymmetry 0.11) at Np4, −16.6 (asymmetry 0.83) at Cm1 and −16.4 (asymmetry 0.32) at Cm2. That isn't given as a value, since the f shell may be partly filled, and this calculation can't be relied on for which of its orbitals are filled.", "By Löwdin's projections, O4's p orbital along the axis of Vzz holds 1.56 electrons, and the two across it 1.63 each on average; O5's p orbital along the axis of Vzz holds 1.57 electrons, and the two across it 1.62 each on average; O8's p orbital along the axis of Vzz holds 1.55 electrons, and the two across it 1.63 each on average. These counts move charge from anions to cations, so they compare only between sites with like neighbours, and to about 0.03 electron. In our tests an imbalance of under 0.2 electron followed the gradient poorly.", "Where the asymmetry is near 1, Vzz's sign and axis say little.", "The remaining notes are on the crystal's structure and ground state.", "The crystal's relaxation began in space group R-3m with 12 atoms in the primitive cell, and didn't keep that symmetry.", "The electrons with a U may settle in several states, and this is the lowest that a search found in this cell."]}, "run_times": {"this_property": ["r²SCAN+U single point with electric field gradients (24 atoms, 384 k-points, spin-polarised): 15 min on 16 vCPUs (Intel Xeon).", "r²SCAN+U single point (24 atoms, 384 k-points, spin-polarised): 16 min on 16 vCPUs (Intel Xeon).", "Together these used 8.2 vCPU-hours."]}}